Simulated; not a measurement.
{"formula": "ZnNi4O5", "space_group": "C2/m", "property": "relaxed structure and formation energy", "method": {"name": "r²SCAN+U (U = 2.4 eV on Ni)", "program": "dft", "known_error": "On oxides and halides with a U in our tests, it missed measured formation enthalpies by 0.03 eV per atom and volumes by 1% on average. Its competing phases and elements may have used any of our builds. Put on one zero, their energies agreed within 0.13 meV per atom in nine of ten, but about one magnetic run in fifty ended in another state."}, "notes": ["A learned potential took the relaxation's first steps, and DFT finished it. No distortion of lower symmetry was looked for, except any that an order of spins or orbitals brings, so the crystal may be unstable against one.", "The hull is built from a list of measured and predicted phases of these elements, in the same method. Most of those were relaxed by a learned potential and then loosely by DFT, which in a few left the potential's cell as it was.", "The energies of the metals with a U, and of O₂, F₂ and Cl₂, each have a shift that is fitted to measured formation enthalpies.", "A label such as Ni1 counts that element's sites, in the structure's order.", "The formation energy is relative to hcp Zn, Ni's fitted energy and O₂'s fitted energy.", "The relaxed crystal is itself among the listed phases, one from the Materials Project.", "Its gap is called direct or indirect in the zone of the magnetic cell, which is twice as large as the crystal's primitive cell and folds its bands.", "In our tests on oxides of divalent Mn or Ni, the gap in r²SCAN with a U was mostly too narrow, by up to 1.8 eV.", "r²SCAN+U can choose the wrong magnetic order, or give one to a crystal that really has none."], "structure": {"cell": {"a": 9.851, "b": 2.973, "c": 7.268, "beta": 119.47}, "sites": [["Zn", "2a", 0, 0, 0], ["Ni", "4i", 0.2002, 0, 0.799], ["Ni", "4i", 0.4003, 0, 0.5996], ["O", "2c", 0, 0, 0.5], ["O", "4i", 0.2009, 0, 0.3021], ["O", "4i", 0.3989, 0, 0.1023]], "relaxed_in": "r²SCAN+U (U = 2.4 eV on Ni)", "before_relaxation": {"source": "a calculated one from the Materials Project", "space_group": "C2/m", "cell": {"a": 9.961, "b": 3.004, "c": 7.357, "beta": 119.51}, "sites": [["Zn", "2a", 0, 0, 0], ["Ni", "4i", 0.1998, 0, 0.799], ["Ni", "4i", 0.4, 0, 0.5993], ["O", "2c", 0, 0, 0.5], ["O", "4i", 0.2015, 0, 0.3028], ["O", "4i", 0.3981, 0, 0.102]]}}, "values": {"formation_energy_eV_per_atom": -1.304, "energy_above_hull_meV_per_atom": 25, "band_gap_eV": 2.87, "gap_is_direct": false, "least_direct_gap_eV": 2.92, "density_g_per_cm3": 6.81, "volume_Å3_per_atom": 9.26, "magnetic_order": "antiferromagnetic", "kind_of_order_is_decided_in_this_method": true, "net_moment_μB_per_formula_unit": 0.0, "dimensions_of_bonding": 3, "is_polar": false, "nearest_neighbours_Å": {"Ni–O": 2.09, "Zn–O": 2.11}, "neighbours": {"Zn": "6 O (2 at 2.11 and 4 at 2.12 Å) [ZnO₆ octahedron]", "Ni1": "6 O (2 at 2.09, 3 at 2.10 and 1 at 2.11 Å) [NiO₆ octahedron]", "Ni2": "6 O (1 at 2.09 and 5 at 2.10 Å) [NiO₆ octahedron]", "O1": "6 Ni at 2.10 Å", "O2": "5 Ni (1 at 2.09 and 4 at 2.10 Å) and 1 Zn at 2.11 Å", "O3": "4 Ni (2 at 2.09, 1 at 2.10 and 1 at 2.11 Å) and 2 Zn at 2.12 Å"}, "shortest_distances_of_other_pairs_Å": {"Ni–Ni": 2.96, "Zn–Ni": 2.97, "Zn–Zn": 2.97}, "lowest_mixture_of_other_formulas": [{"formula": "NiO", "space_group": "Fm-3m", "share_of_atoms": 0.8, "formation_energy_eV_per_atom": -1.234, "structure_is_from": "the Materials Project"}, {"formula": "ZnO", "space_group": "P6_3mc", "share_of_atoms": 0.2, "formation_energy_eV_per_atom": -1.71, "structure_is_from": "the Materials Project"}], "energy_above_that_mixture_meV_per_atom": 25}, "notes_on_the_results": {"notes": ["Through its 6 O, Zn shares edges with 2 Zn and 10 Ni, and corners with 6 Ni. Through its 6 O, Ni1 shares edges with 3 Zn and 9 Ni, and corners with 2 Zn and 4 Ni (Ni–O–Ni 179 to 180°). Through its 6 O, Ni2 shares edges with 2 Zn and 10 Ni, and corners with 1 Zn and 5 Ni (Ni–O–Ni 179 to 180°).", "Another structure of this formula, one from the Materials Project in space group I4/m, lies 1 meV per atom below the crystal, which counts as a tie, and has nearly the same volume.", "Occupations of the d shells' natural orbitals, out of 1 for each spin, with U = 2.4 eV on Ni: Ni1, majority 1.00 × 3, 0.99 × 2 and minority 1.00 × 3, 0.16, 0.15; Ni2, majority 1.00 × 3, 0.99 × 2 and minority 1.00 × 3, 0.16 × 2."]}, "run_times": {"relaxation_and_ground_state": ["r²SCAN+U single point, 25 runs: from 4 s (10 atoms, 108 k-points, light settings) to 29 s (10 atoms, 432 k-points, spin-polarised) on 4 vCPUs, summing to 5.3 min.", "r²SCAN+U single point, 9 runs (20 atoms, spin-polarised): from 6 s (60 k-points, light settings) to 12 s (225 k-points) on 16 vCPUs (AMD EPYC), summing to 68 s.", "r²SCAN+U relaxation (10 atoms, 108 k-points, spin-polarised, 5 steps): 27 s on 4 vCPUs (Intel Xeon 6975P-C).", "r²SCAN+U relaxation (20 atoms, 60 k-points, spin-polarised, 5 steps): 12 s on 16 vCPUs (AMD EPYC).", "r²SCAN+U single point with band energies, 2 runs (20 atoms, 225 k-points, spin-polarised): 16 s (bands at 22 k-points) and 41 s (bands at 159 k-points) on 16 vCPUs (AMD EPYC).", "Together these used 60 vCPU-minutes."]}}